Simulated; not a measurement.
{"formula": "Y3Sc2Mg2", "space_group": "Cmmm", "property": "electric field gradients and quadrupole couplings", "method": {"name": "r²SCAN", "program": "dft", "known_error": "These runs use the DFT code's usual PAW data, as the ground state did."}, "notes": ["The gradients are for atoms at rest. Vzz is the tensor's principal value of largest size. A coupling is the size of eQVzz/h, for the isotope's tabulated quadrupole moment Q (Stone, IAEA, INDC(NDS)-0833, 2021). A site's number counts its element's sites in the structure's order.", "The gradients are those of the magnetic state, whose order, uneven filling of the orbitals or slight distortion can give a site a gradient or an asymmetry that the structure's symmetry forbids. Where it makes a site's atoms differ, the largest is given. An NQR line leaves out the hyperfine field of that order, which would split it."], "caution": "Some of these results are doubtful; see the notes after them.", "values": {"sites": {"Y1": {"Vzz_1e21_V_per_m2": -2.03, "asymmetry": 0.86}, "Y2": {"Vzz_1e21_V_per_m2": 2.72, "asymmetry": 0.99}, "Sc": {"Vzz_1e21_V_per_m2": 1.24, "asymmetry": 0.49, "Vzz_axis": "towards a neighbouring Sc", "isotope": "45Sc", "quadrupole_coupling_size_MHz": 6.6, "highest_NQR_line_MHz": 1.38}, "Mg": {"Vzz_1e21_V_per_m2": 0.93, "asymmetry": 0.72, "isotope": "25Mg", "quadrupole_coupling_size_MHz": 4.49, "highest_NQR_line_MHz": 1.24}}}, "structure": {"cell": {"a": 5.085, "b": 22.625, "c": 3.419}, "sites": [["Y", "2a", 0, 0, 0], ["Y", "4i", 0, 0.1539, 0], ["Sc", "4j", 0, 0.2844, 0.5], ["Mg", "4j", 0, 0.4279, 0.5]], "relaxed_in": "r²SCAN", "starting_structure": "a calculated one from the Alexandria database"}, "ground_state": {"method": "r²SCAN", "program": "dft", "energy_above_hull_meV_per_atom": 80, "magnetic_order": "antiferromagnetic"}, "notes_on_the_results": {"notes": ["At Y1, Y2 and Mg, a coarser mesh of k-points may change the gradient by up to a quarter, or by 0.04 × 10²¹ V/m² where it is small.", "Where the asymmetry is near 1, Vzz's sign and axis say little.", "The remaining notes are on the crystal's structure and ground state.", "Only some starts reach its moments, and DFT often gives such a metal moments that the real one lacks, so this one's may not be real."]}, "run_times": {"this_property": ["r²SCAN single point with electric field gradients (14 atoms, 504 k-points, spin-polarised): 4.0 min on 16 vCPUs (Intel Xeon).", "r²SCAN single point with electric field gradients on a coarser k-mesh as a check (14 atoms, 240 k-points, spin-polarised): 4.0 min on 16 vCPUs (Intel Xeon).", "Together these used 2.1 vCPU-hours."]}}